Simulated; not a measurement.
{"formula": "TiNb3Ga4", "space_group": "Pmn2_1", "property": "relaxed structure and formation energy", "method": {"name": "r²SCAN", "program": "dft", "known_error": "On alloys and other crystals with few anions or none in our tests, it missed measured formation enthalpies by 0.05 eV per atom and volumes by 1.5% on average. Its competing phases and elements may have used any of our builds. Put on one zero, their energies agreed within 0.13 meV per atom in nine of ten, but about one magnetic run in fifty ended in another state."}, "notes": ["A learned potential took the relaxation's first steps, and DFT finished it. No distortion of lower symmetry was looked for, except any that an order of spins or orbitals brings, so the crystal may be unstable against one.", "The hull is built from a list of measured and predicted phases of these elements, in the same method. Most of those were relaxed by a learned potential and then loosely by DFT, which in a few left the potential's cell as it was.", "In our tests the cohesive energies of 22 transition metals missed by 0.4 eV per atom on average, and a compound carries its elements' errors in proportion.", "The states at the Fermi level are averaged over about 0.1 eV.", "A label such as Nb1 counts that element's sites, in the structure's order.", "The formation energy is relative to ω-Ti (lower in r²SCAN than its usual form), bcc Nb and α-Ga.", "Our list of phases has no other structure of this formula, so none was compared."], "values": {"formation_energy_eV_per_atom": -0.352, "energy_above_hull_meV_per_atom": 110, "cohesive_energy_eV_per_atom": 4.77, "band_gap_eV": 0.0, "states_at_fermi_level_per_eV_per_atom": 0.4, "unenhanced_sommerfeld_coefficient_mJ_per_K2_per_mol_of_atoms": 0.94, "density_g_per_cm3": 7.77, "volume_Å3_per_atom": 16.18, "magnetic_order": "none", "dimensions_of_bonding": 3, "is_polar": true, "nearest_neighbours_Å": {"Ga–Ga": 2.69, "Nb–Ga": 2.72, "Ti–Ga": 2.72}, "neighbours": {"Ti": "8 Ga at 2.72 to 2.92 Å and 5 Nb (2 at 2.90, 2 at 2.91 and 1 at 3.52 Å)", "Nb1": "8 Ga at 2.72 to 2.93 Å, 4 Nb at 2.90 Å and 1 Ti at 3.52 Å", "Nb2": "8 Ga at 2.74 to 2.91 Å, 2 Nb at 2.90 Å and 2 Ti at 2.90 and 2.91 Å [cuboctahedron]", "Ga1": "4 Ga (2 at 2.71 and 2 at 3.09 Å), 2 Ti at 2.72 and 2.79 Å and 6 Nb (1 at 2.72, 1 at 2.78 and 4 at 2.89 Å) [cuboctahedron]", "Ga2": "4 Ga (2 at 2.69 and 2 at 3.08 Å), 2 Ti at 2.72 and 2.79 Å and 6 Nb at 2.73 to 2.91 Å [cuboctahedron]", "Ga3": "4 Ga (2 at 2.69 to 2.71 and 2 at 3.08 to 3.09 Å), 6 Nb at 2.74 to 2.93 Å and 2 Ti at 2.87 and 2.92 Å [cuboctahedron]"}, "lowest_mixture_of_other_formulas": [{"formula": "Nb3Ga2", "space_group": "P4/mbm", "share_of_atoms": 0.625, "formation_energy_eV_per_atom": -0.449, "structure_is_from": "the Materials Project"}, {"formula": "TiGa2", "space_group": "I4_1/amd", "share_of_atoms": 0.375, "formation_energy_eV_per_atom": -0.483, "structure_is_from": "the Materials Project"}], "energy_above_that_mixture_meV_per_atom": 110}, "structure": {"cell": {"a": 8.593, "b": 5.488, "c": 5.489}, "sites": [["Ti", "2a", 0, 0.0243, 0], ["Nb", "2a", 0, 0.478, 0.4531], ["Nb", "4b", 0.2499, 0.2517, 0.7251], ["Ga", "2a", 0, 0.5173, 0.9584], ["Ga", "2a", 0, 0.9829, 0.4934], ["Ga", "4b", 0.2341, 0.7533, 0.7253]], "relaxed_in": "r²SCAN", "before_relaxation": {"source": "a calculated one from the Alexandria database", "space_group": "Pmn2_1", "cell": {"a": 8.657, "b": 5.523, "c": 5.525}, "sites": [["Ti", "2a", 0, 0.0202, 0], ["Nb", "2a", 0, 0.4809, 0.4592], ["Nb", "4b", 0.2499, 0.2507, 0.7282], ["Ga", "2a", 0, 0.5139, 0.9644], ["Ga", "2a", 0, 0.9853, 0.494], ["Ga", "4b", 0.2366, 0.7527, 0.7284]]}}, "notes_on_the_results": {"notes": ["No lower state came from starting with parallel or opposed spins."]}, "run_times": {"relaxation_and_ground_state": ["The learned potential PET-MAD, first guess at the structure, which DFT may not use (16 atoms): 14 s on 4 vCPUs (AMD EPYC).", "r²SCAN single point, 3 runs (16 atoms): from 32 s (128 k-points, light settings) to 46 s (36 k-points, spin-polarised) on 4 vCPUs (Intel Xeon), summing to 1.9 min.", "r²SCAN single point, 9 runs: from 12 s (16 atoms, 150 k-points, spin-polarised, light settings) to 77 s (32 atoms, 64 k-points, spin-polarised, light settings) on 16 vCPUs, summing to 6.3 min.", "r²SCAN relaxation (16 atoms, 150 k-points, 5 steps): 34 s on 16 vCPUs (Intel Xeon).", "r²SCAN single point with band energies (16 atoms, 200 k-points, bands at 180 k-points): 42 s on 16 vCPUs (Intel Xeon).", "Together these used 2.2 vCPU-hours."]}}